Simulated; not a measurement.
{"material": "amorphous Si₅₅La₃₆Mg₉ oxide", "nominal_atomic_percent": {"La": 13.19, "Mg": 3.3, "O": 63.37, "Si": 20.15}, "how_its_cells_were_made": "The learned potential PET-MAD-S 1.6 cooled 6 melts of about 99 atoms (starting temperature 3800 to 4300 K) at 84 to 94 K/ps, with its pressure corrected to DFT's, to 45% of their starting temperature, and then to 300 K in a few ps. VASP, in r²SCAN+rVV10 without spin, then relaxed each glass's atoms and volume at 0 K. Springs kept the hot anions from pairing. So fast a quench leaves more disorder than a real glass has, and the composition may really crystallise or unmix.", "cell": "Number 3 of 6. One cell's values scatter about the glass's.", "atoms_in_the_cell": {"La": 14, "Mg": 3, "O": 64, "Si": 20}, "structure": {"method": "A learned potential's quench, last relaxed in r²SCAN+rVV10 by our DFT code.", "cubic_cell_side_angstrom": 11.186, "positions_angstrom": {"La": [[7.84, 0.23, 3.73], [5.22, 11.04, 9.79], [5.48, 3.66, 5.02], [5.03, 1.93, 2.04], [8.38, 4.2, 2.96], [4.96, 5.56, 1.07], [1.05, 1.58, 4.44], [9.3, 8.42, 2.39], [10.94, 8.52, 5.56], [7.07, 7.68, 8.42], [0.23, 3.32, 0.53], [1.82, 4.56, 6.57], [2.04, 7.95, 11.06], [9.02, 0.47, 10.18]], "Mg": [[8.91, 5.43, 6.26], [6.46, 4.32, 8.9], [1.14, 10.41, 8.73]], "O": [[3.88, 5.31, 5.53], [7.22, 0.74, 8.64], [4.59, 9.58, 3.0], [6.77, 1.38, 0.16], [8.62, 9.44, 9.63], [10.04, 10.56, 1.19], [3.12, 0.69, 3.46], [2.64, 6.94, 1.97], [9.57, 2.42, 7.19], [4.97, 3.87, 10.31], [9.7, 7.57, 11.15], [0.88, 0.83, 11.05], [3.52, 2.11, 8.88], [5.58, 9.13, 9.07], [5.05, 0.75, 7.3], [6.63, 5.65, 4.23], [2.67, 10.21, 10.05], [1.45, 5.68, 4.0], [9.07, 2.45, 0.86], [7.91, 7.16, 6.05], [3.39, 2.54, 6.09], [8.27, 4.98, 8.15], [2.52, 0.29, 7.36], [5.58, 7.67, 1.51], [9.94, 5.91, 4.49], [6.88, 8.25, 3.78], [1.54, 9.18, 7.21], [6.14, 3.05, 7.43], [4.49, 3.92, 2.77], [10.67, 4.87, 8.36], [6.98, 2.41, 3.35], [3.31, 6.99, 7.36], [1.63, 10.3, 1.32], [3.63, 10.11, 5.44], [10.84, 4.4, 2.5], [2.37, 3.56, 10.9], [5.54, 0.44, 4.21], [9.64, 1.61, 4.62], [9.92, 7.53, 8.51], [5.51, 5.92, 8.27], [9.6, 5.0, 10.69], [8.24, 3.79, 5.42], [1.03, 10.63, 5.24], [0.57, 8.04, 3.34], [10.8, 0.45, 8.46], [7.92, 3.27, 9.85], [7.33, 6.38, 10.44], [3.18, 4.7, 8.61], [0.33, 1.38, 2.26], [2.85, 7.61, 4.72], [5.35, 7.53, 5.74], [9.38, 9.58, 4.27], [1.03, 2.52, 7.42], [8.51, 6.24, 1.69], [0.23, 3.76, 5.01], [0.43, 6.56, 6.81], [10.32, 2.78, 9.48], [3.79, 6.75, 10.15], [3.68, 0.8, 0.41], [7.12, 9.88, 1.95], [7.5, 1.3, 6.07], [6.85, 3.94, 1.06], [1.0, 6.64, 9.55], [0.12, 9.31, 10.02]], "Si": [[2.25, 10.26, 6.25], [3.58, 1.55, 7.34], [9.93, 8.53, 9.83], [4.18, 10.79, 4.04], [2.35, 0.02, 0.1], [11.17, 6.42, 8.36], [3.86, 6.9, 5.8], [8.81, 2.33, 5.78], [3.5, 3.52, 9.76], [5.97, 8.84, 2.49], [0.27, 0.09, 1.32], [3.97, 6.18, 8.65], [6.54, 1.5, 7.4], [11.17, 4.98, 3.98], [9.3, 4.22, 9.2], [8.66, 6.24, 0.1], [1.93, 7.14, 3.4], [10.87, 2.02, 8.08], [6.73, 7.1, 4.94], [7.6, 2.8, 0.22]]}}, "density": {"method": "The volume that VASP's r²SCAN+rVV10 gave after the learned potential's quench.", "known_error": "It was 4% from the measured density (root mean square) in 45 oxide glasses and dense films.", "g_per_cm3": 4.27}, "thermal_conductivity": {"method": "Calculated by the harmonic theory of Allen and Feldman, in r²SCAN+rVV10 without spin, by our plane-wave PAW DFT code. That relaxed the cell's atoms again at its volume, to 0.003 eV/Å, and found its force constants by perturbation theory, at 500 eV and Γ. They were interpolated to 4×4×4 wavevectors, with the long-ranged forces of the Born charges. A mode's diffusivity sums its couplings to the others by the heat flux, and we gave that sum's delta function a Gaussian's standard deviation of 1.2 meV, which is four spacings of the lower half of the modes. The modes have Bose–Einstein statistics, and the structure is frozen at every temperature. Anharmonicity, the long free paths of sound waves, any electrons' heat and a film's interfaces are left out.", "known_error": "It usually reads low, and it failed its check on films. For about 55 bulk oxide glasses at room temperature, it gave a median 0.8 of the measured value, and 0.65 to 1.1 for eight in ten. About a quarter of those were measured as diffusivities, which we multiplied by our own heat capacities. For 19 oxide and nitride films the median was 0.8 too, but that range was 0.5 to 1.6, and it predicted the changes between one laboratory's films no better than assuming none. In–Zn and In–Ga–Zn oxides read 0.45 to 0.75, and no oxide of Hf or Zr could be checked. Other temperatures are nearly unchecked, and the cold values can be much lower still, as Si₃N₄'s was at 100 K.", "cautions": ["Some of these results are doubtful; see the notes after them."], "at_300_k_w_per_m_k": 0.627, "along_x_y_and_z_at_300_k_w_per_m_k": [0.661, 0.633, 0.586], "by_temperature_w_per_m_k": {"100 K": 0.347, "150 K": 0.456, "200 K": 0.532, "250 K": 0.586, "300 K": 0.627, "400 K": 0.681, "500 K": 0.715, "600 K": 0.736}, "notes_on_the_results": {"cautions": ["In this cell, some interpolated modes away from Γ are imaginary, and are left out."]}}, "dielectric_response": {"method": "Perturbation theory in r²SCAN+rVV10 by our DFT code, on a shifted 2×2×2 mesh, with the ions' part from the harmonic modes at Γ. One soft mode can dominate that part in a cell.", "known_error": "These weren't themselves checked against measurements. In 356 oxide cells both constants were a median 2% above those of a method in VASP, whose static constant erred by about 25% against measured oxides. That one was 1.6 to 1.8 times too high for five of nine films with much La or Zr, and only 0.4 to 0.6 of the four highest measured constants, those of Nb₂O₅, SrTa₂O₆, LaLuO₃ and a bismuth borate.", "electronic_dielectric_constant": 3.12, "static_dielectric_constant": 12.3, "mean_born_charges_e": {"La": 4.01, "Mg": 2.11, "O": -1.98, "Si": 3.21}}, "run_times": ["r²SCAN+rVV10 relaxation, perturbation theory with a field and Allen–Feldman sums in our DFT code (101 atoms): 563 s on 16 vCPUs (AMD EPYC)."]}